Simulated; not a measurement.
{"formula": "CaMg(CO3)2", "space_group": "R-3", "property": "refractive index and optical absorption", "method": {"name": "r²SCAN by independent particles, moved to HSE06's gap, without excitons, local fields, phonons or spin–orbit coupling", "program": "dft", "known_error": "In our tests on 54 crystals with direct gaps over 1.2 eV, it missed the refractive index measured below the gap by 3% on average, while Abbe numbers were about a quarter too high, and absorption near the edge was often only half the measured."}, "notes": ["Local fields, which are strong in a molecule or a molecular ion, would lower the index most along its bonds, and can halve the birefringence, though they hardly changed a carbonate's.", "The onsets share the error of HSE06's gap. In our tests on 19 crystals other than halides to which it gave over 6 eV, HSE06 missed the measured gap, mostly an edge of absorption, by 0.65 eV on average, and was usually too narrow.", "Coordinates of k are in the reciprocal axes of the conventional cell.", "The remaining notes are on the crystal's structure and ground state.", "The gap in r²SCAN is typically 20 to 30% too narrow, by our tests."], "structure": {"cell": {"a": 4.81, "c": 15.938}, "sites": [["Ca", "3a", 0, 0, 0], ["Mg", "3b", 0, 0, 0.5], ["C", "6c", 0, 0, 0.2427], ["O", "18f", 0.0344, 0.2827, 0.2437]], "relaxed_in": "r²SCAN", "starting_structure": "a measured one from the Crystallography Open Database"}, "values": {"refractive_index_at_long_wavelengths": 1.63, "electronic_permittivity": 2.64, "refractive_index_at_589_nm": 1.64, "refractive_index_at_589_nm_by_polarisation": {"across c": 1.7, "along c": 1.52}, "birefringence_at_long_wavelengths": 0.17, "birefringence_at_589_nm": 0.177, "abbe_number": 71, "onset_of_direct_absorption_at_1_per_μm_eV": 7.69, "onset_above_band_gap_eV": 0.48, "onset_of_direct_absorption_at_10_per_μm_eV": 7.83, "direct_absorption_at_589_nm_per_μm": 0, "efficiency_of_an_ideal_solar_cell_0.5_μm_thick_by_direct_absorption_percent": 0.0}, "measured": ["Measured: refractive index 1.622 (dolomite, single crystal, at 589 nm, mean of principal indices).", "Measured: refractive index 1.681 (dolomite, single crystal, at 589 nm, in the basal plane, 298 K).", "Measured: refractive index 1.5 (at 589 nm, along c).", "Measured: refractive index 1.61 (dolomite, powder, mean index).", "Measured: refractive index 1.679 (dolomite, at 589 nm, in the basal plane).", "Measured: refractive index 1.503 (dolomite, at 589 nm, along c).", "Measured: refractive index 1.64 (dolomite, orientation-averaged, visible, relative to air).", "Measured: refractive index 1.679 (at 589 nm, in the basal plane).", "Measured: refractive index 1.5 (dolomite, single crystal, at 589 nm, along c, 298 K).", "Measured: size of the birefringence 0.179 (dolomite, single crystal, at 589 nm, maximum birefringence).", "Measured: size of the birefringence 0.185 (dolomite, at 589 nm).", "Measured: size of the birefringence 0.177 (dolomite)."], "ground_state": {"method": "r²SCAN", "program": "dft", "energy_above_hull_meV_per_atom": 0, "magnetic_order": "none"}, "notes_on_the_results": {"notes": ["Every transition is moved up by 1.44 eV, which makes the least direct gap 7.68 eV, as in HSE06. The band gap in HSE06 is 7.21 eV, and without phonons nothing is absorbed between the two.", "The transition across r²SCAN's least direct gap, at the zone-boundary point k = (0, 0.5, 1), is weak: its Kane energy 2|p|²/m is 0.19 eV, as a mean over polarisations (0.26 across c and 0.07 along c). The first transition at that point whose mean Kane energy is 1 eV or more lies 1.21 eV higher.", "The polarisations' onsets lie close together: their spread, from where one reaches 1 per μm to where all do, is 0.02 eV.", "Up to 15 eV, the mean ε₂, smoothed, has peaks of 4.6 at 9.2 eV, 2.2 at 10.6 eV and 1.9 at 13.0 eV."]}, "run_times": {"this_property": ["HSE06 single point with band energies (10 atoms, 4×4×4 k-mesh, bands at 3 k-points): 12 s on 16 vCPUs (AMD EPYC).", "r²SCAN single point with independent-particle optics, 2 runs (10 atoms, 196 k-points): 8 s (1 k-point for the optics, 24 empty bands) and 92 s (33 empty bands) on 4 vCPUs (AMD EPYC).", "Together these used 9.9 vCPU-minutes."]}}